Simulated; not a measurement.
{"formula": "Ni5Al", "space_group": "C2/m", "property": "relaxed structure and formation energy", "method": {"name": "r²SCAN", "program": "dft", "known_error": "On magnetic metals in our tests, it missed measured formation enthalpies by 0.08 eV per atom and volumes by 2% on average. Its competing phases and elements may have used any of our builds. Put on one zero, their energies agreed within 0.13 meV per atom in nine of ten, but about one magnetic run in fifty ended in another state."}, "notes": ["A learned potential took the relaxation's first steps, and DFT finished it. No distortion of lower symmetry was looked for, except any that an order of spins or orbitals brings, so the crystal may be unstable against one.", "The hull is built from a list of measured and predicted phases of these elements, in the same method. Most of those were relaxed by a learned potential and then loosely by DFT, which in a few left the potential's cell as it was.", "In our tests the cohesive energies of 22 transition metals missed by 0.4 eV per atom on average, and a compound carries its elements' errors in proportion.", "The states at the Fermi level are averaged over about 0.1 eV.", "A label such as Ni1 counts that element's sites, in the structure's order.", "The formation energy is relative to ferromagnetic fcc Ni and fcc Al.", "r²SCAN can give a metal moments that are too large, or that the real one lacks, and can choose the wrong order."], "values": {"formation_energy_eV_per_atom": -0.246, "energy_above_hull_meV_per_atom": 36, "cohesive_energy_eV_per_atom": 4.72, "band_gap_eV": 0.0, "states_at_fermi_level_per_eV_per_atom": 0.84, "unenhanced_sommerfeld_coefficient_mJ_per_K2_per_mol_of_atoms": 1.98, "density_g_per_cm3": 8.19, "volume_Å3_per_atom": 10.83, "magnetic_order": "ferromagnetic", "kind_of_order_is_decided_in_this_method": true, "net_moment_μB_per_formula_unit": 2.17, "dimensions_of_bonding": 3, "is_polar": false, "nearest_neighbours_Å": {"Ni–Ni": 2.44, "Ni–Al": 2.48}, "neighbours": {"Ni1": "10 Ni (6 at 2.47 and 4 at 2.49 Å) and 2 Al at 2.48 Å [cuboctahedron]", "Ni2": "10 Ni at 2.44 to 2.51 Å and 2 Al at 2.51 Å [cuboctahedron]", "Ni3": "9 Ni at 2.44 to 2.51 Å and 3 Al at 2.48 Å [cuboctahedron]", "Al": "12 Ni (8 at 2.48 and 4 at 2.51 Å) [cuboctahedron]"}, "shortest_distances_of_other_pairs_Å": {"Al–Al": 3.52}, "lowest_mixture_of_other_formulas": [{"formula": "Ni3Al", "space_group": "Pm-3m", "share_of_atoms": 0.667, "formation_energy_eV_per_atom": -0.424, "structure_is_from": "the Materials Project"}, {"formula": "Ni", "share_of_atoms": 0.333}], "energy_above_that_mixture_meV_per_atom": 36}, "structure": {"cell": {"a": 7.809, "b": 3.522, "c": 4.957, "beta": 107.57}, "sites": [["Ni", "2a", 0, 0, 0], ["Ni", "4i", 0.3324, 0, 0.1626], ["Ni", "4i", 0.3336, 0, 0.67], ["Al", "2c", 0, 0, 0.5]], "relaxed_in": "r²SCAN", "before_relaxation": {"source": "a calculated one from the Alexandria database", "space_group": "C2/m", "cell": {"a": 7.88, "b": 3.564, "c": 5.009, "beta": 107.65}, "sites": [["Ni", "2a", 0, 0, 0], ["Ni", "4i", 0.3319, 0, 0.1633], ["Ni", "4i", 0.3336, 0, 0.6704], ["Al", "2c", 0, 0, 0.5]]}}, "notes_on_the_results": {"notes": ["Another structure of this formula, one from Alexandria in space group Cmmm, lies 19 meV per atom below the crystal. That structure has a formation energy of −0.266 eV per atom and 10.8 Å³ per atom, and is listed with 6 atoms in its primitive cell. On its own mesh of k-points, that structure's gap is zero in r²SCAN."]}, "run_times": {"relaxation_and_ground_state": ["The learned potential PET-OMat, first guess at the structure, which DFT may not use (6 atoms): 6 s on 4 vCPUs (AMD EPYC).", "r²SCAN single point, 11 runs (6 atoms): from 9 s (480 k-points, light settings) to 26 s (480 k-points, spin-polarised, light settings) on 4 vCPUs (AMD EPYC), summing to 3.0 min.", "r²SCAN single point, 24 runs (spin-polarised): from 7 s (12 atoms, 240 k-points, light settings) to 25 s (12 atoms, 288 k-points, light settings) on 16 vCPUs, summing to 5.3 min.", "r²SCAN relaxation, 2 runs (spin-polarised, 5 steps): 15 s (6 atoms, 576 k-points) and 16 s (12 atoms, 288 k-points) on 16 vCPUs (AMD EPYC).", "r²SCAN single point with band energies, 2 runs (6 atoms, 1,568 k-points, spin-polarised): 23 s (bands at 462 k-points) and 36 s (bands at 463 k-points) on 16 vCPUs (AMD EPYC).", "Together these used 2.0 vCPU-hours."]}}